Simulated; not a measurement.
{"formula": "TiTa3Nb", "space_group": "C2/m", "property": "relaxed structure and formation energy", "method": {"name": "r²SCAN", "program": "dft", "known_error": "On alloys and other crystals with few anions or none in our tests, it missed measured formation enthalpies by 0.05 eV per atom and volumes by 1.5% on average. Its competing phases and elements may have used any of our builds. Put on one zero, their energies agreed within 0.13 meV per atom in nine of ten, but about one magnetic run in fifty ended in another state."}, "notes": ["A learned potential took the relaxation's first steps, and DFT finished it. No distortion of lower symmetry was looked for, except any that an order of spins or orbitals brings, so the crystal may be unstable against one.", "The values with spin–orbit coupling rest on a further run, with no atom moved and the spins started along c. All the others leave it out.", "The hull is built from a list of measured and predicted phases of these elements, in the same method. Most of those were relaxed by a learned potential and then loosely by DFT, which in a few left the potential's cell as it was.", "In our tests the cohesive energies of 22 transition metals missed by 0.4 eV per atom on average, and a compound carries its elements' errors in proportion.", "The states at the Fermi level are averaged over about 0.1 eV.", "A label such as Ta1 counts that element's sites, in the structure's order.", "The formation energy is relative to ω-Ti (lower in r²SCAN than its usual form), bcc Ta and bcc Nb.", "Our list of phases has no other structure of this formula, so none was compared."], "caution": "Some of these results are doubtful; see the notes after them.", "structure": {"cell": {"a": 13.553, "b": 4.634, "c": 5.729, "beta": 97.81}, "sites": [["Ti", "4i", 0.0983, 0, 0.4551], ["Ta", "4i", 0.101, 0, 0.9513], ["Ta", "4i", 0.2986, 0, 0.3449], ["Ta", "4i", 0.4989, 0, 0.2534], ["Nb", "4i", 0.3009, 0, 0.8403]], "relaxed_in": "r²SCAN", "before_relaxation": {"source": "a calculated one from the Alexandria database", "space_group": "C2/m", "cell": {"a": 13.604, "b": 4.649, "c": 5.753, "beta": 98.17}, "sites": [["Ti", "4i", 0.0983, 0, 0.4527], ["Ta", "4i", 0.1004, 0, 0.9493], ["Ta", "4i", 0.299, 0, 0.3469], ["Ta", "4i", 0.4987, 0, 0.2534], ["Nb", "4i", 0.3011, 0, 0.8416]]}}, "values": {"formation_energy_eV_per_atom": 0.033, "energy_above_hull_meV_per_atom": 39, "cohesive_energy_eV_per_atom": 6.96, "band_gap_eV": 0.0, "states_at_fermi_level_per_eV_per_atom": 1.34, "unenhanced_sommerfeld_coefficient_mJ_per_K2_per_mol_of_atoms": 3.17, "density_g_per_cm3": 12.74, "volume_Å3_per_atom": 17.82, "magnetic_order": "ferromagnetic", "kind_of_order_is_decided_in_this_method": false, "net_moment_μB_per_formula_unit": 0.41, "formation_energy_with_spin_orbit_eV_per_atom": 0.027, "band_gap_with_spin_orbit_eV": 0.0, "dimensions_of_bonding": 3, "is_polar": false, "nearest_neighbours_Å": {"Ti–Ti": 2.78, "Ta–Nb": 2.82, "Ta–Ta": 2.82, "Ti–Ta": 2.84}, "neighbours": {"Ti": "1 Ti at 2.78 Å, 10 Ta (7 at 2.84 to 2.89 and 3 at 3.24 to 3.32 Å) and 3 Nb (2 at 3.27 and 1 at 3.28 Å)", "Ta1": "3 Ti (1 at 2.84, 1 at 2.89 and 1 at 3.32 Å), 3 Nb (2 at 2.85 and 1 at 2.87 Å) and 8 Ta (3 at 2.85 to 2.87 and 5 at 3.26 to 3.31 Å)", "Ta2": "4 Nb (2 at 2.82, 1 at 2.83 and 1 at 2.90 Å), 7 Ta (1 at 2.83 and 6 at 3.26 to 3.33 Å) and 3 Ti (2 at 2.86 and 1 at 2.87 Å)", "Ta3": "8 Ta (5 at 2.82 to 2.91 and 3 at 3.31 to 3.33 Å), 2 Nb at 2.84 and 3.33 Å and 4 Ti (2 at 2.85 and 2 at 3.24 Å)", "Nb": "9 Ta (8 at 2.82 to 2.90 and 1 at 3.33 Å), 3 Ti (2 at 3.27 and 1 at 3.28 Å) and 2 Nb at 3.36 Å"}, "lowest_mixture_of_other_formulas": [{"formula": "Ta", "space_group": "P-42_1m", "share_of_atoms": 0.467, "formation_energy_eV_per_atom": -0.01, "lies_below_the_elements_reference": true, "structure_is_from": "the Materials Project"}, {"formula": "Ta2Nb3", "space_group": "C2/m", "share_of_atoms": 0.333, "formation_energy_eV_per_atom": -0.005, "structure_is_by_analogy": true}, {"formula": "Ti", "share_of_atoms": 0.2}], "energy_above_that_mixture_meV_per_atom": 39}, "notes_on_the_results": {"notes": ["The relaxed crystal is itself among the listed phases, one from Alexandria.", "The magnetic order is undecided, since the lowest states are too close to rank with confidence. DFT often gives a metal weak moments that the real one lacks, so this one's may not be real.", "Its states at the Fermi level have no value with spin–orbit coupling, since the ground state and the further runs with it and without it don't all have the same net moment, which may or may not be the coupling's doing.", "Spin–orbit coupling takes its largest spin moment from 0.20 to 0.10 μB."]}, "run_times": {"relaxation_and_ground_state": ["The learned potential PET-MAD, first guess at the structure, which DFT may not use (10 atoms): 13 s on 4 vCPUs (AMD EPYC).", "r²SCAN single point, 2 runs (10 atoms): 13 s (50 k-points, spin-polarised) and 14 s (192 k-points, light settings) on 4 vCPUs (AMD EPYC).", "r²SCAN single point, 14 runs: from 10 s (10 atoms, 192 k-points, spin-polarised, light settings) to 1.7 min (20 atoms, 120 k-points, spin-polarised, light settings) on 16 vCPUs (AMD EPYC), summing to 9.3 min.", "r²SCAN relaxation, 4 runs: from 13 s (10 atoms, 240 k-points, 5 steps) to 2.0 min (20 atoms, 288 k-points, spin-polarised, 5 steps) on 16 vCPUs (AMD EPYC), summing to 4.4 min.", "r²SCAN single point, 6 runs (spin-polarised, light settings): from 70 s (20 atoms, 96 k-points) to 90 s (20 atoms, 108 k-points) on 16 vCPUs, summing to 7.8 min.", "r²SCAN single point with band energies (10 atoms, 576 k-points, bands at 341 k-points, spin-polarised): 51 s on 16 vCPUs (AMD EPYC).", "r²SCAN single point with density of states (10 atoms, 135 k-points, 1,080-point k-mesh for the density of states, spin-polarised): 22 s on 16 vCPUs (AMD EPYC).", "r²SCAN+SOC single point with density of states (10 atoms, 135 k-points, 1,080-point k-mesh for the density of states): 89 s on 16 vCPUs (AMD EPYC).", "Together these used 6.5 vCPU-hours."]}}